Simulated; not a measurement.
{"formula": "Hf4MnPd", "space_group": "P4/mmm", "property": "electric field gradients and quadrupole couplings", "method": {"name": "r²SCAN", "program": "our DFT code", "known_error": "In our tests on 74 crystals, none a known magnet or with a U, 83 quadrupole couplings lay typically 10% from the measured ones, but small ones can be far off, and in four salts with nearly degenerate d orbitals Fe's Mössbauer splittings were mostly 1.6 to 3 times too large."}, "notes": ["The gradients are for atoms at rest. Vzz is the tensor's principal value of largest size. A coupling is the size of eQVzz/h, for the isotope's tabulated quadrupole moment Q (Stone, IAEA, INDC(NDS)-0833, 2021). A site's number counts its element's sites in the structure's order.", "Spin–orbit coupling is left out, which can move the gradients at and beside Hf. In our tests it moved some heavy elements' by next to nothing, and Bi's in Bi₂Se₃ by over half.", "The gradient at Pd is what is left of large parts that cancel. In our repeats of gradients over 0.3 × 10²¹ V/m² that passed our other checks, our DFT code's and VASP's sizes differed by over a quarter at 3 of 36 sites of Pd and 12 of 55 of Pt.", "The gradients are those of the magnetic state, whose order, uneven filling of the orbitals or slight distortion can give a site a gradient or an asymmetry that the structure's symmetry forbids. Where it makes a site's atoms differ, the largest is given. An NQR line leaves out the hyperfine field of that order, which would split it.", "The remaining notes are on the crystal's structure and ground state.", "r²SCAN can give a metal moments that are too large, or that the real one lacks, and can choose the wrong order."], "caution": "Some of these results are doubtful; see the notes after them.", "values": {"sites": {"Hf1": {"Vzz_1e21_V_per_m2": 2.91, "asymmetry": 0.0, "isotope": "177Hf", "quadrupole_coupling_size_MHz": 237, "highest_NQR_line_MHz": 50.8}, "Hf2": {"Vzz_1e21_V_per_m2": 4.22, "asymmetry": 0.0, "isotope": "177Hf", "quadrupole_coupling_size_MHz": 344, "highest_NQR_line_MHz": 73.7}, "Mn": {"Vzz_1e21_V_per_m2": -1.27, "asymmetry": 0.0, "Vzz_axis": "along c", "isotope": "55Mn", "quadrupole_coupling_size_MHz": 10.2, "highest_NQR_line_MHz": 3.05}, "Pd": {"Vzz_1e21_V_per_m2": -5.11, "asymmetry": 0.0, "isotope": "105Pd", "quadrupole_coupling_size_MHz": 81.6, "highest_NQR_line_MHz": 24.5}}}, "structure": {"cell": {"a": 3.211, "c": 11.39}, "sites": [["Hf", "2g", 0, 0, 0.3458], ["Hf", "2h", 0.5, 0.5, 0.1645], ["Mn", "1a", 0, 0, 0], ["Pd", "1d", 0.5, 0.5, 0.5]], "relaxed_in": "r²SCAN", "starting_structure": "a calculated one from the Alexandria database"}, "ground_state": {"method": "r²SCAN", "program": "our DFT code", "energy_above_hull_meV_per_atom": 58, "magnetic_order": "ferromagnetic"}, "notes_on_the_results": {"notes": ["By Löwdin's projections, Mn's d orbitals hold 5.53 electrons, and dxy + dx²−y² − (dxz + dyz)/2 − dz² is 0.00, with z along the axis of Vzz. These counts move charge from anions to cations, so they compare only between sites with like neighbours, and to about 0.03 electron. A positive imbalance makes Vzz more positive, but uneven p orbitals, which aren't counted, often outweigh it.", "At Hf1, Hf2 and Pd, a coarser mesh of k-points may change the gradient by up to a quarter, or by 0.04 × 10²¹ V/m² where it is small."]}, "run_times": {"this_property": ["Our DFT code, r²SCAN single point with electric field gradients, 2 runs (6 atoms, spin-polarised): 78 s (3,240 k-points) and 84 s (1,568 k-points) on 16 vCPUs.", "Our DFT code, r²SCAN single point (6 atoms, 1,024 k-points, spin-polarised): 4.0 min on 4 vCPUs (Intel Xeon).", "Together these used 59 vCPU-minutes."]}}